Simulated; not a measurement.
{"formula": "UNpFeIr", "space_group": "F-43m", "property": "optical response and colour of a metal", "method": {"name": "r²SCAN", "program": "dft", "known_error": "In our tests on 21 metals, its reflectance near 633 nm missed the measured one by 4 percentage points in the median, but by 19 to 28 in copper, TiN and AuAl₂, and in an earlier test by 38 in VN."}, "notes": ["The spectrum is that of independent particles, without local fields or spin–orbit coupling. The free electrons' damping isn't calculated, but taken as 0.1 eV. The transitions between bands are smeared by 0.1 eV, and their lifetimes, which would smooth peaks and dips, are left out.", "A reflectance is a flat surface's at normal incidence, and the colour is that of its mirror reflection in daylight. They and ε are means over polarisations. The film is free-standing and has that mean ε, and the sunlight is AM1.5G. The sphere is far smaller than the wavelength, and a value for a range is a mean over photon energy.", "The lowest plasmon is taken as the first energy at which ε₁ rises through zero with an ε₂ under 2, or under 5 if that zero is sharp. The strongest peak of energy loss can lie far higher. Over 8 eV ε₁ often grazes zero, so the plasmon can be many eV wide, and another zero could have counted. Its energy hasn't been tested against measurement.", "The remaining notes are on the crystal's structure and ground state.", "r²SCAN puts the magnetic metals Cr, Fe and Co too low in energy beside many of their compounds, so one that has been made can seem unstable, most of all where that element is among its competing phases.", "A partly filled 5f shell has several states in r²SCAN, and a calculation can end in one that is up to 0.1 eV per atom above the lowest, with another gap and another ranking of the magnetic orders. In our tests, r²SCAN's volumes for metals with moments on uranium, plutonium or americium ran from 6% too small to 15% too large.", "The ground state's moments on uranium and neptunium are the spins alone, without the orbital moments that spin–orbit coupling brings. The real moments on uranium and neptunium, and their order, may be quite different, and in many such metals they vanish.", "DFT can miss strong correlation in the 5f bands of uranium and neptunium, so the real states at the Fermi level may be quite different.", "r²SCAN can give a metal moments that are too large, or that the real one lacks, and can choose the wrong order."], "structure": {"cell": {"a": 6.468}, "sites": [["U", "4a", 0, 0, 0], ["Np", "4c", 0.25, 0.25, 0.25], ["Fe", "4b", 0.5, 0.5, 0.5], ["Ir", "4d", 0.75, 0.75, 0.75]], "relaxed_in": "r²SCAN", "starting_structure": "a calculated one from the Alexandria database"}, "values": {"unscreened_plasma_energy_of_free_electrons_eV": 1.81, "lowest_plasmon_eV": 15.16, "interband_onset_eV": null, "reflectance_percent": {"450 nm": 63, "550 nm": 62, "633 nm": 63, "650 nm": 63}, "permittivity_at_633_nm": {"ε1": 7.5, "ε2": 44}, "interband_ε2": {"0.5 eV": 40, "0.75 eV": 46, "1 eV": 53, "1.25 eV": 53, "1.5 eV": 55, "2 eV": 44, "3 eV": 23, "5 eV": 15}, "colour_CIELAB": {"L*": 83, "a*": 1, "b*": 1, "C*": 1}, "sunlight_absorbed_by_an_opaque_piece_percent": 37, "daylight_through_a_10_nm_film_percent": 10, "absorption_of_a_small_sphere_in_water_um2_per_um3": {"400 to 700 nm": 8.2, "700 to 1350 nm": 2.0}, "mean_interband_ε2_from_800_to_2500_nm": 51}, "ground_state": {"method": "r²SCAN", "program": "dft", "energy_above_hull_meV_per_atom": 10, "magnetic_order": "ferrimagnetic"}, "notes_on_the_results": {"notes": ["The mean ε₁ first rises through zero at 0.14 eV, but with an ε₂ of 152 that is too damped to count as a plasmon. The lowest zero that is sharp, or has little loss, is the plasmon at 15.16 eV.", "Up to 8 eV, the mean ε₂ of the transitions between bands has a local peak of 56 at 1.4 eV. It is already over 1 at 0.3 eV, the lowest energy that is looked at, so no onset is given. A clear window, in which it stays under 1 just above the plasmon, is looked for only where the plasmon lies under 5 eV.", "The absorption of a small sphere of it in water has no strong, clear peak between 0.5 and 5 eV, but rises to 37 μm² per μm³ by 5 eV. The sphere's plasmon needs ε₁ near −3.5 and a small ε₂.", "These are the figures of the magnetic order that is given, and can change much with that order. The plasma energy and colour can be far off if the moments are false. Correlation, which makes the electrons of a narrow f band heavier, is left out, so the real plasma energies are probably lower. r²SCAN misplaces the f levels of uranium and Np, so the transitions from or to them are unreliable.", "The remaining notes are on the crystal's structure and ground state.", "Spin–orbit coupling takes the ground state's density of states at the Fermi level from 0.49 to 0.60 per eV per atom."]}, "run_times": {"this_property": ["r²SCAN single point with independent-particle optics (4 atoms, 15×15×15 k-mesh, 55 empty bands, k·p interpolation between the k-points, spin-polarised): 24 min on 4 vCPUs (Intel Xeon)."]}}